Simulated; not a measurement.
{"formula": "Ni2CoTe4", "space_group": "Imma", "property": "band gap", "method": {"name": "HSE06, without phonons or spin–orbit coupling, but for the values that name the coupling", "program": "dft", "known_error": "In our tests HSE06 closed several narrow gaps, of up to 0.3 eV, and an optical one of 0.75 eV. A zero can also be false where the real crystal has a lower symmetry."}, "notes": ["The calculation keeps the crystal's symmetry, so it could miss a gap that needs orbitals or charges to order, or atoms to pair."], "caution": "The crystal's structure or ground state is in some doubt; see the notes after the results.", "structure": {"cell": {"a": 7.462, "b": 7.541, "c": 10.59}, "sites": [["Ni", "4a", 0, 0, 0], ["Ni", "4e", 0, 0.25, 0.6259], ["Co", "4c", 0.25, 0.25, 0.25], ["Te", "8h", 0, 0.0208, 0.2435], ["Te", "8i", 0.2342, 0.25, 0.0105]], "relaxed_in": "r²SCAN", "starting_structure": "a guess, made by putting other elements into another crystal's structure, and relaxing or resizing it with learned potentials"}, "values": {"band_gap_eV": 0.0, "band_gap_with_spin_orbit_eV": 0.0}, "ground_state": {"method": "r²SCAN", "program": "dft", "energy_above_hull_meV_per_atom": 0, "band_gap_eV": 0.0, "band_gap_with_spin_orbit_eV": 0.0, "magnetic_order": "none"}, "notes_on_the_results": {"notes": ["When HSE06 is made self-consistent with spin–orbit coupling, there is still no gap.", "The remaining notes are on the crystal's structure and ground state.", "Learned potentials relaxed some other structures of this formula and put them higher, and DFT didn't calculate them, so one may still be lower."]}, "run_times": {"this_property": ["HSE06 single point with band energies (14 atoms, 4×4×4 k-mesh, bands at 2 k-points): 53 s on 16 vCPUs (AMD EPYC).", "HSE06 single point (14 atoms, 4×4×4 k-mesh): 39 s on 16 vCPUs (AMD EPYC).", "r²SCAN+SOC single point with band energies (14 atoms, 5×5×5 k-mesh, with a search for the band edges over many further k-points): 33 s on 16 vCPUs (AMD EPYC).", "HSE06+SOC single point (14 atoms, 4×4×4 k-mesh): 5.0 min on 32 vCPUs (AMD EPYC).", "Together these used 3.2 vCPU-hours."]}}